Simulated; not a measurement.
{"formula": "SbSeI", "space_group": "P2_1/m", "property": "effective masses", "method": {"name": "r²SCAN+rVV10 without spin–orbit coupling or phonons, as the bare bands' conductivity masses, averaged over each edge's carriers at 300 K", "program": "The DFT code and BoltzTraP2 26.3.1", "known_error": "In our tests against HSE06 with spin–orbit coupling, r²SCAN's mean masses were 8% off for the electrons of 12 semiconductors and 13% off for the holes of nine, which were mostly too light."}, "notes": ["The layers lie in the ab plane.", "A carrier's mass is the harmonic mean over directions.", "The distance to the next band is the least at one k-point, among the states within 0.1 eV of the edge.", "Spin–orbit coupling on its heavy atoms can change the masses markedly.", "Coordinates of k are in the reciprocal axes of the conventional cell.", "The remaining notes are on the crystal's structure and ground state.", "The gap in r²SCAN+rVV10 is typically 20 to 30% too narrow, by our tests.", "With spin–orbit coupling a gap in r²SCAN+rVV10 is usually too narrow, so it needn't be nearer the real one than the gap without."], "caution": "The crystal's structure or ground state is in some doubt; see the notes after the results.", "values": {"electron_mass_mₑ": 0.27, "electron_masses_by_direction_mₑ": {"along b": 0.17, "at 20° from [10−1]": 0.23, "at 22° from the normal to the ab plane": 1.1}, "electron_mass_within_layers_mₑ": 0.2, "electron_density_of_states_mass_mₑ": 0.32, "effective_density_of_conduction_states_at_300_K_per_cm3": 4.6e+18, "conduction_bottom_at": "zone-boundary point k = (0, 0, 0.5)", "distance_to_the_next_conduction_band_eV": 0.61, "hole_mass_mₑ": 1.1, "hole_masses_by_direction_mₑ": {"at 3° from [101]": 0.72, "along b": 1.1, "at 7° from [10−1]": 2.2}, "hole_mass_within_layers_mₑ": 1.1, "hole_density_of_states_mass_mₑ": 2.1, "effective_density_of_valence_states_at_300_K_per_cm3": 7.4e+19, "valence_top_at": "near k = (0.46, 0.13, 0)", "distance_to_the_next_valence_band_eV": 0.32}, "structure": {"cell": {"a": 7.338, "b": 4.136, "c": 6.826, "beta": 92.27}, "sites": [["Sb", "2e", 0.2208, 0.25, 0.007], ["Se", "2e", 0.9232, 0.25, 0.7687], ["I", "2e", 0.6137, 0.25, 0.287]], "relaxed_in": "r²SCAN+rVV10", "starting_structure": "a calculated one from the Open Quantum Materials Database"}, "ground_state": {"method": "r²SCAN+rVV10", "program": "dft", "energy_above_hull_meV_per_atom": 32, "magnetic_order": "none"}, "notes_on_the_results": {"notes": ["The remaining notes are on the crystal's structure and ground state.", "The crystal lies 32 meV per atom above another structure of this formula, a measured one (COD 1008204) in space group Pnma, whose strongest bonds, judged by their lengths, form chains."]}, "run_times": {"this_property": ["r²SCAN+rVV10 single point with band energies, 3 runs (6 atoms, 48 k-points): from 7 s (bands at 1 k-point) to 18 s (bands at 78 k-points) on 4 vCPUs (Intel Xeon), summing to 38 s.", "r²SCAN+rVV10 single point with band energies, 4 runs (6 atoms, 48 k-points): from 7 s (bands at 320 k-points) to 11 s (bands at 266 k-points) on 16 vCPUs (Intel Xeon), summing to 35 s.", "BoltzTraP2, band interpolation and Boltzmann transport (6 atoms, 3 bands, 599 irreducible k-points): 23 s on 4 vCPUs (AMD EPYC).", "Together these used 13 vCPU-minutes."]}}